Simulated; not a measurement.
{"material": "amorphous SiO₂/largely crystalline HfO₂ with an oxide layer of 50% La and 50% Lu", "family": "dipole layers between amorphous silica and largely crystalline hafnia", "design": {"dopant": "La", "codopant": "Lu", "share": 50}, "added_cations_1e14_per_cm2": {"La": 3.63, "Lu": 3.63}, "method": "Learned potentials made this structure. NEP89 quenched the two films, and PET-MAD relaxed them, and then, with every mass set to 25 u, melted the middle of the stack at 5000 K, held it at 3200 K for 4.5 ps, cooled it to 1400 K in 9 ps and then to 100 K, and relaxed it. r²SCAN at 500 eV (PAW, Γ point, dipole correction) then relaxed it for up to 12 steps, towards 0.12 eV/Å. Atoms tagged 0 stayed where the potentials put them, and those tagged 2 moved as one body. The undoped stacks' and crystalline oxides' values were calculated beforehand in the DFT code, with the same PAW files. A threshold shift is the vacuum step of a blank, which is the same stack with a layer of HfO₂, less this stack's.", "check_against_measurements": "This method missed its check: for six elements, differences between mean shifts were 0.32 V off, where 0.25 was allowed and predicting no change gives 0.44. That supports a large change's direction, and not its size. The other quantities are unchecked. No measured shift was compared for Lu.", "limits": "There is no silicon channel, gate metal or fixed charge, and the layer was put at the interface by hand. The potentials have no explicit long-range electrostatics. PET-MAD's energies favour large dipoles more than r²SCAN's do, so it probably exaggerates differences between layers. The slab's free faces can set its gap. The melt's height is fixed by an assumed volume for each oxide, which the added thickness mostly repeats.", "note": "This is one small glass. Its step scatters from glass to glass by 0.6 to 1.2 V, depending on the layer, so only the mean of many is a prediction. A state's shares are as the DFT code divides it among the atoms, and another division would give other shares.", "zero_of_the_shifts": "The blank only adds HfO₂ to HfO₂, which should shift nothing, yet its vacuum step lies 0.26 ± 0.05 V from that of the stack with no layer, for an unknown cause. So the zero of these shifts is unsure by about that much, and those from the blank were mostly more negative than the measured ones.", "threshold_shift_of_all_cells_V": {"mean": -0.413, "standard_error": 0.068, "cells": 128, "mean_from_the_stack_with_no_layer": -0.148}, "r2SCAN": {"vacuum_step_hafnia_less_silica_eV": -1.405, "slab_gap_eV": 4.025, "highest_filled_state_shares": {"O": 0.91, "Si": 0.04, "Hf": 0.0, "La": 0.0, "Lu": 0.05}, "lowest_empty_state_shares": {"O": 0.39, "Si": 0.0, "Hf": 0.61, "La": 0.0, "Lu": 0.0}, "threshold_shift_V": -0.417, "largest_force_left_eV_per_angstrom": 0.161, "dopants": {"La": {"effective_coordination_number": 5.18, "oxygen_bond_angstrom": 2.412, "share_of_its_oxygens_on_Si": 0.55, "share_of_its_oxygens_on_Hf": 0.4}, "Lu": {"effective_coordination_number": 5.31, "oxygen_bond_angstrom": 2.2, "share_of_its_oxygens_on_Si": 0.47, "share_of_its_oxygens_on_Hf": 0.53}}, "Si_O_Si_bridges": 41, "oxygens_on_one_Si": 14, "O_O_bonds": 0}, "structure_from_the_learned_potentials": {"cell_angstrom": [10.5, 10.5, 29.0], "elements": "O O Si O O O O O O Si Si Si Si O O Si O Si O O O Si Si O O Si O O Si O O O O Si O Si Si O O Si O O O O O O O O Si O O O Si O O O O Si Si Si Si O Si Si O O O O O Si O O Hf O O Hf O Hf Hf O O O Hf Hf O O Hf O Hf O Hf O O O Hf O Hf O O O O O Hf O O O O O O O O O O O O O O O O Hf O O Hf Hf O O O Hf O O Hf Hf O O O Hf O O Hf Hf O Hf Hf Hf La O La La O O O Lu Lu O O La O O O O O Lu O Lu", "tags": "11001001010010001110111011101010100111100110100101100101011000010011101021212121212121112222221211111221222211121111211111121122221122221221212211111111111111111111", "positions_angstrom": [[1.878, 2.317, 9.942], [4.302, 8.888, 9.672], [0.344, 5.976, 6.06], [9.718, 9.804, 5.249], [7.302, 5.801, 11.698], [4.152, 6.838, 7.747], [7.251, 0.693, 5.133], [6.381, 7.661, 10.266], [0.529, 8.757, 7.367], [6.611, 9.181, 10.888], [0.458, 9.596, 8.739], [3.5, 6.407, 6.32], [8.893, 5.659, 12.064], [6.832, 5.11, 6.61], [0.654, 3.058, 7.792], [5.507, 4.121, 6.479], [6.861, 10.221, 9.639], [9.528, 8.566, 11.18], [7.749, 5.745, 8.953], [6.113, 8.684, 7.753], [4.581, 2.473, 10.207], [5.608, 3.524, 9.545], [6.738, 6.088, 10.202], [4.323, 5.068, 5.863], [9.267, 9.55, 14.373], [0.178, 9.878, 13.625], [3.931, 3.742, 14.734], [5.189, 3.599, 7.987], [0.544, 2.09, 9.084], [5.562, 2.706, 5.607], [9.094, 5.631, 13.644], [8.28, 10.356, 7.336], [7.975, 2.002, 12.065], [6.818, 10.139, 8.02], [4.544, 0.043, 5.217], [3.154, 2.088, 10.91], [4.486, 2.302, 15.315], [3.182, 0.423, 11.191], [9.718, 9.052, 9.639], [5.759, 1.071, 5.77], [3.595, 9.379, 7.367], [2.984, 8.403, 11.834], [5.425, 5.079, 10.14], [9.48, 6.137, 6.99], [3.014, 3.116, 12.136], [8.721, 3.647, 7.34], [3.735, 7.748, 5.358], [1.75, 9.237, 9.613], [0.486, 8.895, 5.733], [9.663, 2.183, 9.917], [5.702, 9.804, 12.069], [1.92, 6.02, 6.538], [4.563, 8.34, 8.171], [8.654, 2.053, 15.119], [1.916, 9.595, 5.288], [7.161, 3.144, 9.859], [0.292, 7.362, 5.164], [3.015, 9.341, 10.558], [8.49, 2.878, 10.827], [8.717, 0.44, 5.865], [3.476, 9.358, 5.739], [0.119, 4.393, 5.581], [10.071, 3.192, 6.576], [10.269, 1.802, 14.97], [9.642, 1.796, 5.863], [0.574, 0.648, 8.363], [4.54, 8.113, 14.259], [2.098, 5.708, 14.473], [9.254, 4.258, 11.309], [8.234, 5.179, 7.477], [8.063, 9.081, 11.664], [5.866, 0.78, 7.366], [6.892, 5.699, 22.34], [0.246, 1.008, 16.292], [5.143, 6.812, 22.049], [6.867, 6.729, 18.523], [6.89, 4.326, 23.812], [5.175, 4.184, 19.788], [1.644, 3.035, 23.44], [6.701, 3.01, 19.352], [3.393, 4.326, 23.811], [6.931, 0.154, 20.139], [8.643, 8.285, 23.436], [3.176, 1.255, 18.464], [1.645, 9.54, 21.854], [6.019, 2.45, 15.825], [8.496, 4.035, 19.648], [0.237, 1.009, 13.625], [3.391, 5.699, 22.338], [3.392, 9.576, 23.812], [10.393, 0.452, 22.336], [10.392, 4.328, 23.813], [3.393, 1.885, 23.867], [6.893, 7.135, 23.865], [1.597, 9.029, 19.814], [1.644, 4.29, 21.857], [10.271, 6.605, 18.175], [9.102, 2.531, 18.489], [5.224, 5.471, 18.25], [3.666, 2.893, 19.604], [10.336, 0.156, 20.159], [8.641, 4.29, 21.858], [8.643, 3.035, 23.44], [10.298, 8.054, 19.985], [10.393, 1.887, 23.864], [3.392, 7.135, 23.863], [5.143, 1.564, 22.05], [10.393, 7.138, 23.864], [4.93, 0.286, 18.17], [2.548, 4.952, 17.953], [8.575, 7.805, 18.23], [8.641, 9.54, 21.852], [8.787, 10.281, 17.935], [1.367, 2.444, 18.703], [1.606, 7.398, 18.457], [3.395, 0.2, 20.252], [8.642, 6.815, 22.049], [5.308, 8.095, 18.126], [10.46, 5.047, 19.883], [5.395, 8.247, 15.996], [3.491, 8.188, 19.916], [6.93, 5.432, 20.237], [10.442, 1.043, 18.251], [6.892, 0.449, 22.34], [3.412, 5.456, 20.256], [8.365, 5.276, 18.091], [10.392, 9.578, 23.806], [1.644, 8.285, 23.436], [5.142, 9.537, 21.855], [1.644, 1.567, 22.049], [8.604, 9.244, 19.782], [1.87, 4.147, 19.635], [5.144, 4.288, 21.855], [6.893, 1.885, 23.866], [6.893, 9.576, 23.811], [5.143, 8.283, 23.439], [9.638, 6.95, 11.356], [8.642, 1.566, 22.049], [3.392, 0.45, 22.34], [3.547, 6.762, 18.433], [1.642, 6.815, 22.048], [5.195, 9.464, 19.75], [10.392, 5.7, 22.34], [5.144, 3.034, 23.438], [3.581, 5.095, 12.966], [3.399, 2.124, 16.576], [8.927, 4.556, 15.572], [7.165, 0.7, 13.684], [1.708, 10.312, 18.25], [6.973, 7.079, 16.28], [0.215, 5.109, 16.871], [1.739, 7.557, 15.409], [2.039, 4.124, 15.995], [0.406, 3.279, 14.942], [10.363, 7.634, 16.378], [6.965, 1.358, 17.617], [6.864, 8.121, 20.038], [0.107, 9.339, 12.095], [6.647, 9.828, 15.844], [4.526, 1.062, 14.254], [3.492, 7.459, 16.549], [3.774, 9.755, 13.254], [1.587, 9.316, 14.238], [8.58, 8.783, 16.231]]}, "structure_after_r2SCAN": {"cell_angstrom": [10.5, 10.5, 29.0], "elements": "O O Si O O O O O O Si Si Si Si O O Si O Si O O O Si Si O O Si O O Si O O O O Si O Si Si O O Si O O O O O O O O Si O O O Si O O O O Si Si Si Si O Si Si O O O O O Si O O Hf O O Hf O Hf Hf O O O Hf Hf O O Hf O Hf O Hf O O O Hf O Hf O O O O O Hf O O O O O O O O O O O O O O O O Hf O O Hf Hf O O O Hf O O Hf Hf O O O Hf O O Hf Hf O Hf Hf Hf La O La La O O O Lu Lu O O La O O O O O Lu O Lu", "tags": "11001001010010001110111011101010100111100110100101100101011000010011101021212121212121112222221211111221222211121111211111121122221122221221212211111111111111111111", "positions_angstrom": [[1.882, 2.317, 9.95], [4.34, 8.83, 9.673], [0.344, 5.976, 6.06], [9.718, 9.804, 5.249], [7.368, 5.751, 11.728], [4.152, 6.838, 7.747], [7.251, 0.693, 5.133], [6.521, 7.665, 10.304], [0.529, 8.757, 7.367], [6.776, 9.183, 10.897], [0.458, 9.596, 8.739], [3.5, 6.407, 6.32], [8.983, 5.596, 12.036], [6.832, 5.11, 6.61], [0.654, 3.058, 7.792], [5.507, 4.121, 6.479], [6.927, 10.219, 9.637], [9.66, 8.513, 11.169], [7.777, 5.723, 8.961], [6.113, 8.684, 7.753], [4.557, 2.571, 10.25], [5.633, 3.536, 9.54], [6.813, 6.085, 10.232], [4.323, 5.068, 5.863], [9.684, 9.351, 14.302], [0.558, 9.711, 13.526], [4.551, 3.603, 14.678], [5.189, 3.599, 7.987], [0.552, 2.084, 9.08], [5.562, 2.706, 5.607], [9.279, 5.49, 13.592], [8.28, 10.356, 7.336], [8.086, 2.029, 12.103], [6.818, 10.139, 8.02], [4.544, 0.043, 5.217], [3.155, 2.01, 10.9], [5.1, 2.184, 15.299], [3.268, 0.374, 11.111], [9.738, 9.013, 9.625], [5.759, 1.071, 5.77], [3.595, 9.379, 7.367], [3.156, 8.399, 11.862], [5.479, 5.091, 10.163], [9.48, 6.137, 6.99], [3.021, 2.831, 12.265], [8.721, 3.647, 7.34], [3.735, 7.748, 5.358], [1.774, 9.212, 9.606], [0.486, 8.895, 5.733], [9.659, 2.134, 9.884], [5.884, 9.767, 12.087], [1.92, 6.02, 6.538], [4.563, 8.34, 8.171], [9.211, 1.822, 15.195], [1.916, 9.595, 5.288], [7.163, 3.112, 9.877], [0.292, 7.362, 5.164], [3.052, 9.279, 10.56], [8.526, 2.856, 10.81], [8.717, 0.44, 5.865], [3.476, 9.358, 5.739], [0.119, 4.393, 5.581], [10.071, 3.192, 6.576], [10.817, 1.596, 14.935], [9.642, 1.796, 5.863], [0.574, 0.648, 8.363], [4.689, 8.352, 14.518], [2.668, 5.583, 14.354], [9.316, 4.248, 11.19], [8.234, 5.179, 7.477], [8.232, 9.112, 11.694], [5.866, 0.78, 7.366], [7.663, 5.338, 22.271], [0.919, 0.767, 16.182], [5.914, 6.452, 21.98], [7.585, 6.397, 18.436], [7.662, 3.965, 23.743], [5.946, 3.833, 19.727], [2.416, 2.675, 23.371], [7.471, 2.686, 19.277], [4.165, 3.966, 23.742], [7.685, -0.183, 20.079], [9.415, 7.925, 23.367], [3.91, 0.962, 18.376], [2.417, 9.18, 21.784], [6.638, 2.264, 15.802], [9.271, 3.732, 19.546], [0.593, 0.846, 13.512], [4.163, 5.338, 22.268], [4.164, 9.215, 23.743], [11.164, 0.092, 22.267], [11.164, 3.968, 23.744], [4.164, 1.525, 23.798], [7.664, 6.774, 23.796], [2.368, 8.738, 19.728], [2.416, 3.929, 21.787], [11.057, 6.386, 18.026], [9.868, 2.211, 18.417], [5.958, 5.119, 18.196], [4.424, 2.57, 19.516], [11.102, -0.179, 20.08], [9.412, 3.93, 21.788], [9.415, 2.674, 23.37], [11.057, 7.751, 19.893], [11.164, 1.526, 23.795], [4.163, 6.774, 23.793], [5.914, 1.203, 21.98], [11.164, 6.777, 23.795], [5.66, -0.009, 18.097], [3.137, 4.64, 17.922], [9.299, 7.461, 18.147], [9.413, 9.179, 21.783], [9.513, 9.956, 17.86], [2.082, 2.079, 18.722], [2.381, 7.146, 18.376], [4.125, -0.131, 20.174], [9.414, 6.454, 21.979], [6.004, 7.799, 18.038], [11.199, 4.718, 19.818], [6.007, 7.981, 15.987], [4.254, 7.857, 19.859], [7.694, 5.114, 20.164], [11.182, 0.706, 18.153], [7.664, 0.089, 22.27], [4.168, 5.105, 20.188], [9.043, 4.933, 17.977], [11.164, 9.218, 23.736], [2.415, 7.925, 23.367], [5.914, 9.176, 21.786], [2.416, 1.206, 21.98], [9.352, 8.908, 19.703], [2.596, 3.785, 19.601], [5.915, 3.927, 21.785], [7.665, 1.524, 23.796], [7.665, 9.216, 23.742], [5.915, 7.922, 23.369], [9.691, 6.899, 11.321], [9.414, 1.205, 21.979], [4.164, 0.089, 22.271], [4.264, 6.386, 18.399], [2.414, 6.454, 21.978], [5.93, 9.158, 19.675], [11.163, 5.34, 22.271], [5.915, 2.674, 23.369], [3.969, 4.755, 12.779], [4.022, 1.947, 16.538], [9.431, 4.32, 15.507], [7.578, 0.516, 13.699], [2.466, 10.0, 18.13], [7.62, 6.801, 16.16], [0.825, 4.929, 16.696], [2.606, 7.477, 15.27], [2.617, 3.991, 15.892], [0.963, 3.069, 14.884], [11.175, 7.534, 16.337], [7.715, 1.077, 17.524], [7.589, 7.791, 19.939], [0.358, 9.198, 11.997], [7.273, 9.556, 15.839], [5.096, 0.993, 14.19], [4.281, 6.819, 16.46], [4.026, 9.836, 13.229], [1.968, 9.222, 14.143], [9.24, 8.472, 16.156]]}, "run_times": ["melt and quench of 2 cells with the learned potential PET-MAD, 64 runs (164 atoms): 2,017 to 5,329 s each on 4 vCPUs (AMD EPYC, Intel Xeon).", "r²SCAN relaxation, 128 runs (164 atoms): 129 to 757 s each on 16 vCPUs (AMD EPYC, Intel Xeon).", "HSE06 single point, 4 runs (164 atoms): 446 to 732 s each on 16 vCPUs (AMD EPYC, Intel Xeon)."]}